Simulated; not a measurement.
{"formula": "BaLa2Zn3", "space_group": "P4/mmm", "property": "optical response and colour of a metal", "method": {"name": "r²SCAN", "program": "dft", "known_error": "In our tests on 21 metals, its reflectance near 633 nm missed the measured one by 4 percentage points in the median, but by 19 to 28 in copper, TiN and AuAl₂, and in an earlier test by 38 in VN."}, "notes": ["The spectrum is that of independent particles, without local fields or spin–orbit coupling. The free electrons' damping isn't calculated, but taken as 0.1 eV. The transitions between bands are smeared by 0.1 eV, and their lifetimes, which would smooth peaks and dips, are left out.", "A reflectance is a flat surface's at normal incidence, and the colour is that of its mirror reflection in daylight. They and ε are means over polarisations. The film is free-standing and has that mean ε, and the sunlight is AM1.5G. The sphere is far smaller than the wavelength, and a value for a range is a mean over photon energy. The dip is the lowest clear local minimum from 390 to 750 nm, and its place is only rough.", "r²SCAN misplaces the f levels of La, so the transitions from or to them are unreliable.", "The lowest plasmon is taken as the first energy at which ε₁ rises through zero with an ε₂ under 2, or under 5 if that zero is sharp. The strongest peak of energy loss can lie far higher. Over 8 eV ε₁ often grazes zero, so the plasmon can be many eV wide, and another zero could have counted. Its energy hasn't been tested against measurement."], "values": {"unscreened_plasma_energy_of_free_electrons_eV": 3.82, "least_unscreened_plasma_energy_over_polarisations_eV": 3.55, "polarisation_of_plasmon_and_onset": "across c", "lowest_plasmon_eV": 9.48, "interband_onset_eV": null, "reflectance_percent": {"450 nm": 61, "550 nm": 63, "633 nm": 59, "650 nm": 59}, "permittivity_at_633_nm": {"ε1": -5.9, "ε2": 19}, "dip_in_reflectance": {"wavelength_nm": 700, "reflectance_percent": 59}, "interband_ε2": {"0.5 eV": 57, "0.75 eV": 44, "1 eV": 29, "1.25 eV": 26, "1.5 eV": 23, "2 eV": 18, "3 eV": 6.3, "5 eV": 4.6}, "plasmonic_quality_−ε1/ε2_at_633_nm": 0.31, "colour_CIELAB": {"L*": 83, "a*": -4, "b*": 1, "C*": 4}, "sunlight_absorbed_by_an_opaque_piece_percent": 37, "daylight_through_a_10_nm_film_percent": 25, "width_of_hyperbolic_range_eV": 0.0, "absorption_of_a_small_sphere_in_water_um2_per_um3": {"400 to 700 nm": 24, "700 to 1350 nm": 5.8}, "mean_interband_ε2_from_800_to_2500_nm": 34}, "structure": {"cell": {"a": 3.847, "c": 11.596}, "sites": [["Ba", "1a", 0, 0, 0], ["La", "2g", 0, 0, 0.3439], ["Zn", "1d", 0.5, 0.5, 0.5], ["Zn", "2h", 0.5, 0.5, 0.1962]], "relaxed_in": "r²SCAN", "starting_structure": "a calculated one from the Alexandria database"}, "ground_state": {"method": "r²SCAN", "program": "dft", "energy_above_hull_meV_per_atom": 39, "magnetic_order": "none"}, "notes_on_the_results": {"notes": ["The free electrons' plasma energy is 3.82 eV (4.0 across c and 3.5 along c). The plasmon is given for light polarised across c, where the crystal conducts best. That polarisation's ε₁ first rises through zero at 4.02 eV, but with an ε₂ of 5.5 that is too damped to count as a plasmon. The lowest zero that is sharp, or has little loss, is the plasmon at 9.48 eV.", "Up to 8 eV, the mean ε₂ of the transitions between bands has a local peak of 8.1 at 4.4 eV. For light polarised across c, the ε₂ of the transitions between bands is already over 1 at 0.3 eV, the lowest energy that is looked at, so no onset is given. A clear window, in which it stays under 1 just above the plasmon, is looked for only where the plasmon lies under 5 eV.", "At 633 nm, depending on the polarisation, it reflects 58% across c and 62% along c, a contrast of 4 points.", "Between 0.5 and 5 eV, a small sphere of it in water absorbs with its most prominent peak at 3.56 eV, where its cross-section for each volume is 65 μm² per μm³ and ε is −2.1 + 5.1i for the polarisation that absorbs most. By 5 eV that cross-section has risen further, to 114. The sphere's plasmon needs ε₁ near −3.5 and a small ε₂.", "From 3.89 eV to 4.01 eV, ε₁ is negative for one polarisation and positive for another, and that is the widest of several such stretches. But to count as hyperbolic it has to be larger in size than ε₂ in both, and no such range is 0.05 eV wide. Within that stretch it comes nearest at 3.94 eV, where ε is −0.28 + 5.3i across c and 0.33 + 6.1i along c."]}, "run_times": {"this_property": ["r²SCAN single point with independent-particle optics (6 atoms, 384 k-points, 192-point k-mesh for the optics, 114 bands, k·p interpolation between the k-points): 50 s on 4 vCPUs (AMD EPYC)."]}}